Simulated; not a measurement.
{"formula": "Co3Ru", "space_group": "P-6m2", "property": "altermagnetism and spin splitting", "method": {"name": "r²SCAN", "program": "dft", "known_error": "Its classing of a given order agreed with a second analysis for all 137 antiferromagnets in our tests, so it is as sure as the calculated order and structure."}, "notes": ["The remaining notes are on the crystal's structure and ground state.", "r²SCAN puts the magnetic metals Cr, Fe and Co too low in energy beside many of their compounds, so one that has been made can seem unstable, most of all where that element is among its competing phases.", "r²SCAN can give a metal moments that are too large, or that the real one lacks, and can choose the wrong order."], "caution": "The crystal's structure or ground state is in some doubt; see the notes after the results.", "structure": {"cell": {"a": 2.574, "c": 8.062}, "sites": [["Co", "1a", 0, 0, 0], ["Co", "2h", "1/3", "2/3", 0.2428], ["Ru", "1b", 0, 0, 0.5]], "relaxed_in": "r²SCAN", "starting_structure": "an ordered model of a disordered alloy, made by putting other elements into a structure from the Materials Project or the Crystallography Open Database and relaxing it with the learned potential PET-OMat"}, "values": {"is_altermagnet": false, "largest_spin_moment_within_a_sphere_μB": 1.94}, "ground_state": {"method": "r²SCAN", "program": "dft", "energy_above_hull_meV_per_atom": 150, "magnetic_order": "antiferromagnetic"}, "notes_on_the_results": {"notes": ["In the calculated order, spins are parallel out to 3.92 Å, and opposed in all of the Co2–Co2 pairs at 4.15 Å and in none of the Co1–Co2 pairs at 4.39 Å. An element's sites are numbered as they come in the structure. The real crystal's pattern can be another.", "It isn't an altermagnet, since a translation takes one spin's atoms to the other's, which makes the two spins' bands the same at every k-point. None of the orders that were searched is one.", "The remaining notes are on the crystal's structure and ground state.", "Another structure of this formula, one built by analogy with a form of RuIr₃, in space group I4/mmm, lies 11 meV per atom below the crystal."]}}